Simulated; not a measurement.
{"formula": "V6PdAl", "space_group": "Pm-3", "property": "relaxed structure and formation energy", "method": {"name": "r²SCAN", "program": "dft", "known_error": "On magnetic metals in our tests, it missed measured formation enthalpies by 0.08 eV per atom and volumes by 2% on average. Its competing phases and elements may have used any of our builds. Put on one zero, their energies agreed within 0.13 meV per atom in nine of ten, but about one magnetic run in fifty ended in another state."}, "notes": ["A learned potential took the relaxation's first steps, and DFT finished it. No distortion of lower symmetry was looked for, except any that an order of spins or orbitals brings, so the crystal may be unstable against one.", "The hull is built from a list of measured and predicted phases of these elements, in the same method. Most of those were relaxed by a learned potential and then loosely by DFT, which in a few left the potential's cell as it was.", "In our tests the cohesive energies of 22 transition metals missed by 0.4 eV per atom on average, and a compound carries its elements' errors in proportion.", "The states at the Fermi level are averaged over about 0.1 eV.", "The formation energy is relative to bcc V, fcc Pd (ferromagnetic in r²SCAN, unlike the real metal; the moments lower that metal by about 10 meV per Pd atom) and fcc Al.", "Our list of phases has no other structure of this formula, so none was compared."], "caution": "Some of these results are doubtful; see the notes after them.", "values": {"formation_energy_eV_per_atom": -0.178, "energy_above_hull_meV_per_atom": 64, "cohesive_energy_eV_per_atom": 4.64, "band_gap_eV": 0.0, "states_at_fermi_level_per_eV_per_atom": 1.02, "unenhanced_sommerfeld_coefficient_mJ_per_K2_per_mol_of_atoms": 2.41, "density_g_per_cm3": 6.6, "volume_Å3_per_atom": 13.81, "magnetic_order": "antiferromagnetic", "kind_of_order_is_decided_in_this_method": true, "net_moment_μB_per_formula_unit": 0.0, "dimensions_of_bonding": 3, "is_polar": false, "nearest_neighbours_Å": {"V–V": 2.4, "V–Al": 2.68, "V–Pd": 2.68}, "neighbours": {"V": "10 V (2 at 2.40 and 8 at 2.94 Å), 2 Pd at 2.68 Å and 2 Al at 2.68 Å", "Pd": "12 V at 2.68 Å [icosahedron]", "Al": "12 V at 2.68 Å [icosahedron]"}, "lowest_mixture_of_other_formulas": [{"formula": "V13Pd", "space_group": "P-1", "share_of_atoms": 0.656, "formation_energy_eV_per_atom": -0.068, "structure_is_from": "our own calculations"}, {"formula": "V3Al", "space_group": "Fm-3m", "share_of_atoms": 0.188, "formation_energy_eV_per_atom": -0.278, "structure_is_from": "our own calculations"}, {"formula": "PdAl", "space_group": "P2_13", "share_of_atoms": 0.156, "formation_energy_eV_per_atom": -0.926, "structure_is_from": "the Materials Project"}], "energy_above_that_mixture_meV_per_atom": 64}, "structure": {"cell": {"a": 4.798}, "sites": [["V", "6f", 0.2496, 0, 0.5], ["Pd", "1a", 0, 0, 0], ["Al", "1b", 0.5, 0.5, 0.5]], "relaxed_in": "r²SCAN", "before_relaxation": {"source": "a calculated one from the Open Quantum Materials Database", "space_group": "Pm-3", "cell": {"a": 4.779}, "sites": [["V", "6f", 0.2503, 0, 0.5], ["Pd", "1a", 0, 0, 0], ["Al", "1b", 0.5, 0.5, 0.5]]}}, "notes_on_the_results": {"notes": ["DFT often gives a metal weak moments that the real one lacks, so this one's may not be real.", "In its magnetic order, a distortion strains the crystal by up to 0.5% and shifts atoms by up to 0.01 Å, which is averaged out in the structure that is given."]}, "run_times": {"relaxation_and_ground_state": ["The learned potential PET-OMat, first guess at the structure, which DFT may not use (8 atoms): 7 s on 4 vCPUs (Intel Xeon).", "r²SCAN single point, 12 runs (8 atoms): from 6 s (432 k-points, light settings) to 48 s (432 k-points, spin-polarised, light settings) on 4 vCPUs (AMD EPYC), summing to 4.2 min.", "r²SCAN single point, 6 runs (spin-polarised): from 11 s (16 atoms, 6×6×6 k-mesh, light settings) to 33 s (16 atoms, 216 k-points, light settings) on 16 vCPUs (AMD EPYC), summing to 1.9 min.", "r²SCAN relaxation, 3 runs (8 atoms, 432 k-points, spin-polarised): from 7 s to 17 s (both of those: 5 steps) on 16 vCPUs (AMD EPYC), summing to 33 s.", "r²SCAN single point with band energies (8 atoms, 864 k-points, bands at 342 k-points, spin-polarised): 33 s on 16 vCPUs (AMD EPYC).", "Together these used 66 vCPU-minutes."]}}